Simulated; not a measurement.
{"formula": "Sn2IF3", "space_group": "C222_1", "property": "second-order optical susceptibility", "method": {"name": "r²SCAN perturbation theory to third order, for the electrons at low frequency with the ions held", "program": "The DFT code, with our own scripts for the figures over directions", "known_error": "In our tests on 17 crystals with gaps over 1.5 eV in r²SCAN, a main entry was typically 15% from the one measured with infrared light and at worst 3 times it, in NaNO₂, and small entries were far rougher."}, "notes": ["The response has local fields but no excitons, and keeps r²SCAN's own gap, which is about 2.9 eV on its k-mesh, though a mesh can miss the band edges.", "d is half of χ⁽²⁾, in Voigt's notation with x, y and z along a, b and c. Symmetry, and Kleinman's at low frequency, gives the entries that aren't listed, and all change sign in the inverted crystal.", "A powder's d is Kurtz and Perry's root mean square over orientations, which ignores phase matching. The largest d is a size, without its sign.", "Miller's ratio is the powder's d over the cube of the mean linear susceptibility.", "The values leave out spin–orbit coupling.", "The remaining notes are on the crystal's structure and ground state.", "The gap of a halide in r²SCAN is typically 25 to 35% too narrow, by our tests.", "With spin–orbit coupling a gap in r²SCAN is usually too narrow, so it needn't be nearer the real one than the gap without."], "structure": {"cell": {"a": 4.418, "b": 14.121, "c": 9.008}, "sites": [["Sn", "8c", 0.0528, 0.141, 0.0382], ["I", "4b", 0, 0.4989, 0.25], ["F", "4b", 0, 0.2068, 0.25], ["F", "8c", -0.0079, 0.2884, 0.9591]], "relaxed_in": "r²SCAN", "starting_structure": "a calculated one from the Materials Project"}, "values": {"powder_d_pm_per_V": 0.25, "largest_d_with_pump_and_harmonic_polarised_alike_pm_per_V": 0.35, "light_polarised_for_that_d": "at θ = 55° from z and φ = 45° from x", "d_pm_per_V": {"d14": 0.3}, "refractive_indices_for_light_polarised": {"along a": 2.194, "along b": 1.989, "along c": 2.16}, "miller_ratio_pm_per_V": 0.006}, "ground_state": {"method": "r²SCAN", "program": "dft", "energy_above_hull_meV_per_atom": 0, "magnetic_order": "none"}, "run_times": {"this_property": ["r²SCAN DFPT Raman tensors and χ⁽²⁾ with their ground state (12 atoms, 12 k-points, 192-point k-mesh for the density and further k-points of its own for the field's response): 2.3 min on 16 vCPUs (AMD EPYC)."]}}